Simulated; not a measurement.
{"material": "amorphous Ge₄₄Si₂₂Se₃₄", "family": "infrared chalcogenide glasses", "design": {"base": "Ge", "second": "Se", "second_percent": 34, "third": "Si", "third_percent": 22, "fourth": null, "fourth_percent": 0}, "nominal_atomic_percent": {"Ge": 44.0, "Se": 34.0, "Si": 22.0}, "method": "One cell of this glass, which learned potentials quenched from the melt and DFT then relaxed. One cell's values scatter about the glass's. The melts were cooled under a load, which was chosen to bring six trial glasses near their measured densities. So fast a quench leaves more disorder than a real glass has, and the composition may really crystallise or unmix. VASP then calculated the cells in r²SCAN+rVV10 at one k-point, without spin. A cell counts as relaxed if no force is over 0.15 eV/Å. A learned potential proposes how the ions follow a strain or a field, and directions in which it slides are pinned. That can leave one cell's modulus a fifth too high. The moduli are Voigt's averages, an upper bound. Neighbours are counted within 0.4 Å of the sum of their covalent radii but not across four-membered rings, and their means are over the atoms. The mean bond length averages each kind of bond's median. The formation energy is from the elements' crystals and molecules, whose runs had their own cutoff and k-meshes, with no correction. The electrons' responses are plain r²SCAN's. The spectrum is of independent electrons on a finer mesh, with the empty bands raised by HSE06's shift. Tauc's line is fitted where α is 100,000 to 400,000 per cm. The index is at 1550 nm, from that spectrum alone. The index leaves out the defects' absorption, below the Tauc gap or under 0.25 eV in r²SCAN. A nearly gapless cell's index can be a fifth from the others'.", "check_against_measurements": {"summary": "Against measurements on chalcogenide films and glasses, this method's mean error, and its root-mean-square error in a change, were: density 3% low and 4% (32 cases, and 1 with no value); Young's modulus 14% low and 20% (32 cases); index 7% high and 11% (18 cases); dielectric constant κ 4% high and 24% (8 cases, and 2 with no value); Tauc gap 22% low and 29% (27 cases). Over amorphous materials of all sorts, they were 1% high and 2% for 50 bond lengths, and 1% high and 13% for 53 coordination numbers. Between like materials the Tauc gap did no better than predicting no change. There were too few cases to judge dielectric constant κ. No formation energy or thermal conductivity was compared.", "properties": {"density": {"bar": "met", "least_change_taken_as_resolved": "10%"}, "Young's modulus": {"bar": "missed, with an error in a change of 20%, against a bar of 13% and 44% for predicting no change", "least_change_taken_as_resolved": "22%"}, "refractive index": {"bar": "missed, with an error in a change of 11%, against a bar of 3.5% and 22% for predicting no change", "least_change_taken_as_resolved": "13%"}, "mean bond length": {"bar": "missed, with an error in a change of 2.7% among films, against a bar of 2% and 22% for predicting no change", "least_change_taken_as_resolved": "4%"}, "mean coordination number": {"bar": "missed, with an error in a change of 13% (15% among films), against a bar of 10% and 69% for predicting no change", "least_change_taken_as_resolved": "17%"}}, "failed": {"Tauc gap, between like materials": "an error in a change of 29%, against a bar of 9% and 24% for predicting no change"}}, "atoms_in_the_cell": {"Ge": 44, "Se": 34, "Si": 22}, "density_g_per_cm3": 4.431, "youngs_modulus_gpa": 52.676, "mean_coordination": 3.34, "mean_bond_length_angstrom": 2.431, "formation_energy_ev_per_atom": -0.051, "static_dielectric_constant": 17.117, "refractive_index": 3.816, "tauc_gap_ev": 0.897, "bulk_modulus_gpa": 36.658, "shear_modulus_gpa": 20.895, "electronic_dielectric_constant": 12.023, "hse06_gap_between_levels_at_gamma_ev": 0.908, "failures": [], "structure_from_the_learned_potential": {"cubic_cell_side_angstrom": 13.48, "positions_angstrom": {"Ge": [[3.03, 8.486, 12.513], [13.117, 9.554, 9.942], [1.104, 4.975, 7.58], [10.836, 8.695, 10.739], [12.846, 2.491, 2.74], [13.063, 7.345, 1.148], [9.617, 10.594, 11.902], [13.058, 5.534, 11.22], [2.235, 9.122, 6.549], [11.623, 13.252, 10.696], [6.219, 13.4, 4.314], [6.727, 10.183, 3.478], [1.745, 8.33, 10.426], [9.188, 12.521, 7.829], [3.514, 6.37, 4.398], [2.019, 6.929, 0.684], [4.803, 7.233, 11.404], [7.319, 7.814, 3.283], [9.262, 9.391, 5.971], [5.92, 6.547, 7.526], [5.7, 1.377, 6.523], [13.007, 3.267, 12.149], [7.722, 9.662, 13.199], [1.705, 5.883, 9.962], [5.441, 3.745, 10.214], [7.775, 4.62, 10.684], [9.234, 12.441, 10.323], [3.353, 7.967, 2.472], [6.076, 10.866, 1.167], [6.515, 13.233, 1.645], [12.591, 9.562, 2.165], [5.652, 11.224, 5.506], [11.725, 7.107, 12.586], [9.366, 2.768, 11.037], [11.433, 5.251, 9.341], [6.876, 11.497, 7.746], [3.299, 3.764, 4.209], [8.306, 7.128, 7.193], [5.571, 7.089, 1.665], [6.601, 7.508, 12.958], [3.78, 10.532, 0.269], [5.958, 1.285, 10.654], [10.358, 10.696, 2.225], [3.028, 4.684, 0.105]], "Se": [[9.196, 8.667, 1.411], [6.79, 3.753, 0.14], [1.479, 1.552, 1.778], [12.6, 5.634, 2.765], [0.594, 9.779, 3.999], [7.368, 2.934, 7.286], [12.38, 6.111, 7.388], [10.605, 2.369, 6.997], [13.386, 9.593, 7.333], [3.087, 12.129, 3.352], [10.261, 10.293, 7.915], [6.873, 9.668, 9.385], [8.635, 13.28, 4.679], [5.382, 7.558, 5.43], [2.348, 1.524, 11.557], [12.101, 13.117, 13.016], [5.348, 13.411, 8.624], [11.414, 0.449, 2.615], [0.433, 2.506, 5.044], [12.243, 12.823, 6.223], [8.917, 5.322, 5.754], [3.794, 3.1, 6.706], [10.952, 8.193, 4.727], [1.693, 6.875, 5.901], [9.151, 6.36, 9.477], [2.434, 12.589, 7.042], [3.302, 9.408, 8.8], [0.219, 11.975, 9.879], [5.574, 3.541, 3.36], [4.035, 11.729, 11.647], [4.671, 1.041, 0.81], [0.612, 10.743, 0.69], [9.406, 3.361, 3.029], [0.69, 1.768, 8.469]], "Si": [[10.844, 2.972, 9.186], [8.852, 11.067, 4.135], [10.174, 5.481, 0.031], [1.564, 2.754, 13.366], [5.219, 8.119, 9.227], [9.364, 6.704, 4.032], [4.28, 0.439, 12.156], [10.333, 5.355, 2.359], [7.953, 5.587, 12.824], [8.184, 0.773, 11.533], [10.15, 12.08, 0.227], [12.616, 1.912, 10.164], [5.53, 4.168, 7.87], [12.72, 1.566, 6.663], [10.074, 1.871, 1.379], [2.212, 10.275, 2.283], [0.318, 11.881, 7.52], [5.126, 4.708, 1.446], [3.262, 11.155, 5.425], [3.7, 5.121, 11.288], [10.771, 3.245, 13.009], [8.528, 0.352, 0.399]]}}, "structure_relaxed_by_dft": {"cubic_cell_side_angstrom": 13.454, "positions_angstrom": {"Ge": [[2.977, 8.525, 12.445], [13.09, 9.502, 9.891], [0.873, 5.126, 7.502], [10.776, 8.635, 10.687], [12.874, 2.499, 3.056], [13.057, 7.288, 1.16], [9.559, 10.542, 11.826], [13.048, 5.527, 11.246], [2.245, 9.145, 6.428], [11.654, 13.179, 10.653], [6.418, 0.06, 4.297], [6.764, 10.076, 3.544], [1.729, 8.256, 10.355], [9.078, 12.565, 7.766], [3.415, 6.44, 4.321], [2.029, 6.929, 0.635], [4.753, 7.209, 11.348], [7.39, 7.745, 3.181], [9.416, 9.3, 5.95], [5.934, 6.528, 7.481], [5.09, 1.287, 6.306], [12.982, 3.268, 12.2], [7.669, 9.648, 13.162], [1.691, 5.811, 9.899], [5.472, 3.713, 10.071], [7.741, 4.625, 10.641], [9.225, 12.421, 10.271], [3.328, 8.041, 2.419], [6.082, 10.798, 1.243], [6.547, 13.157, 1.722], [12.567, 9.508, 2.158], [5.717, 11.281, 5.461], [11.7, 7.12, 12.572], [9.319, 2.757, 11.025], [11.375, 5.306, 9.415], [6.791, 11.529, 7.772], [3.162, 3.882, 4.196], [8.307, 7.141, 7.135], [5.527, 7.053, 1.661], [6.538, 7.495, 12.921], [3.808, 10.548, 0.27], [5.944, 1.259, 10.634], [10.352, 10.606, 2.19], [3.03, 4.665, 0.062]], "Se": [[9.165, 8.559, 1.34], [6.803, 3.703, 0.167], [1.529, 1.729, 1.95], [12.664, 5.378, 2.604], [0.542, 10.013, 3.967], [7.043, 2.709, 6.82], [12.179, 6.451, 7.558], [10.734, 2.557, 6.947], [13.398, 9.606, 7.308], [3.149, 12.131, 3.322], [10.271, 10.346, 7.865], [6.891, 9.629, 9.363], [8.861, 13.147, 4.579], [5.298, 7.54, 5.412], [2.258, 1.285, 11.728], [12.025, 13.144, 12.996], [5.267, 13.337, 8.67], [11.526, 0.439, 2.588], [0.749, 2.086, 5.145], [12.089, 12.872, 6.606], [8.873, 5.28, 5.758], [3.489, 3.627, 6.788], [11.04, 8.034, 4.674], [1.532, 6.964, 5.765], [9.093, 6.413, 9.51], [2.454, 12.588, 7.008], [3.298, 9.358, 8.714], [0.363, 11.935, 9.928], [5.494, 3.636, 3.438], [4.346, 11.689, 11.644], [4.652, 0.996, 0.935], [0.576, 10.64, 0.581], [9.348, 3.28, 3.014], [0.773, 1.876, 8.604]], "Si": [[10.841, 3.002, 9.19], [8.903, 10.941, 4.1], [10.138, 5.477, 0.023], [1.562, 2.737, 13.401], [5.224, 8.098, 9.177], [9.382, 6.606, 3.994], [4.33, 0.425, 12.227], [10.349, 5.236, 2.337], [7.911, 5.572, 12.798], [8.167, 0.738, 11.542], [10.111, 11.996, 0.209], [12.601, 1.921, 10.217], [5.516, 4.147, 7.695], [12.816, 1.59, 6.805], [10.097, 1.807, 1.387], [2.207, 10.336, 2.196], [0.37, 11.868, 7.595], [5.106, 4.665, 1.431], [3.337, 11.177, 5.399], [3.72, 5.057, 11.2], [10.727, 3.235, 13.004], [8.527, 0.296, 0.432]]}}, "run_times": ["melt and quench on a learned NEP in LAMMPS, and an anneal on PET-MAD-S 1.6, 6 runs (100 atoms): 784 to 1,243 s each on 4 vCPUs (AMD EPYC, Intel Xeon).", "r²SCAN+rVV10 relaxation in VASP, 6 runs (100 atoms): 334 to 935 s each on 16 vCPUs (AMD EPYC, Intel Xeon).", "r²SCAN response to a field in VASP, 4 runs (100 atoms): 1,103 to 1,604 s each on 16 vCPUs (AMD EPYC, Intel Xeon).", "r²SCAN+rVV10 force constants in VASP, 4 runs (100 atoms): 393 to 729 s each on 16 vCPUs (AMD EPYC).", "r²SCAN+rVV10 elastic constants in VASP, 6 runs (100 atoms): 607 to 895 s each on 16 vCPUs (AMD EPYC).", "HSE06 levels in VASP, 4 runs (100 atoms): 109 to 191 s each on 16 vCPUs (AMD EPYC).", "r²SCAN optical spectrum in VASP, 4 runs (100 atoms): 311 to 682 s each on 16 vCPUs (AMD EPYC, Intel Xeon)."]}